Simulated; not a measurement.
{"material": "amorphous SiO₂/largely crystalline HfO₂ with an oxide layer of 75% Sn and 25% Sr", "family": "dipole layers between amorphous silica and largely crystalline hafnia", "design": {"dopant": "Sr", "codopant": "Sn", "share": 75}, "added_cations_1e14_per_cm2": {"Sn": 5.44, "Sr": 1.81}, "method": "Learned potentials made this structure. NEP89 quenched the two films, and PET-MAD relaxed them, and then, with every mass set to 25 u, melted the middle of the stack at 5000 K, held it at 3200 K for 4.5 ps, cooled it to 1400 K in 9 ps and then to 100 K, and relaxed it. r²SCAN at 500 eV (PAW, Γ point, dipole correction) then relaxed it for up to 12 steps, towards 0.12 eV/Å. Atoms tagged 0 stayed where the potentials put them, and those tagged 2 moved as one body. The undoped stacks' and crystalline oxides' values were calculated beforehand in the DFT code, with the same PAW files. A threshold shift is the vacuum step of a blank, which is the same stack with a layer of HfO₂, less this stack's.", "check_against_measurements": "This method missed its check: for six elements, differences between mean shifts were 0.32 V off, where 0.25 was allowed and predicting no change gives 0.44. That supports a large change's direction, and not its size. The other quantities are unchecked. No measured shift was compared for Sn. Measured with Sr alone, in other stacks: the most negative of five caps of unknown dose (Kirsch et al., Applied Physics Letters, 2008), whose shifts were 0.25 to 0.6 V in size (Sivasubramani et al., VLSI Symposium 2007).", "limits": "There is no silicon channel, gate metal or fixed charge, and the layer was put at the interface by hand. The potentials have no explicit long-range electrostatics. PET-MAD's energies favour large dipoles more than r²SCAN's do, so it probably exaggerates differences between layers. The slab's free faces can set its gap. The melt's height is fixed by an assumed volume for each oxide, which the added thickness mostly repeats.", "note": "This is one small glass. Its step scatters from glass to glass by 0.6 to 1.2 V, depending on the layer, so only the mean of many is a prediction. A state's shares are as the DFT code divides it among the atoms, and another division would give other shares.", "zero_of_the_shifts": "The blank only adds HfO₂ to HfO₂, which should shift nothing, yet its vacuum step lies 0.26 ± 0.05 V from that of the stack with no layer, for an unknown cause. So the zero of these shifts is unsure by about that much, and those from the blank were mostly more negative than the measured ones.", "threshold_shift_of_all_cells_V": {"mean": -0.288, "standard_error": 0.073, "cells": 123, "mean_from_the_stack_with_no_layer": -0.022}, "r2SCAN": {"vacuum_step_hafnia_less_silica_eV": -0.566, "slab_gap_eV": 2.675, "highest_filled_state_shares": {"O": 0.95, "Si": 0.03, "Hf": 0.01, "Sn": 0.0, "Sr": 0.01}, "lowest_empty_state_shares": {"O": 0.57, "Si": 0.03, "Hf": 0.11, "Sn": 0.29, "Sr": 0.01}, "threshold_shift_V": -1.264, "largest_force_left_eV_per_angstrom": 0.439, "dopants": {"Sn": {"effective_coordination_number": 5.17, "oxygen_bond_angstrom": 2.054, "share_of_its_oxygens_on_Si": 0.32, "share_of_its_oxygens_on_Hf": 0.75}, "Sr": {"effective_coordination_number": 5.58, "oxygen_bond_angstrom": 2.591, "share_of_its_oxygens_on_Si": 0.2, "share_of_its_oxygens_on_Hf": 0.8}}, "Si_O_Si_bridges": 43, "oxygens_on_one_Si": 10, "O_O_bonds": 0}, "structure_from_the_learned_potentials": {"cell_angstrom": [10.5, 10.5, 29.0], "elements": "O O Si O O Si O O O O Si Si O Si O O Si Si Si O Si O O O Si Si O O O O Si Si O O O O Si O O O O O Si O Si Si O Si O O O O Si O O O O O O O O Si O Si Si Si O O Si O O O O O Hf O O O O O O Hf Hf Hf Hf O Hf Hf O O O O O O O Hf O Hf O O O O O O Hf O Hf Hf O O Hf O Hf O O O O O Hf Hf Hf O O Hf O O O Hf O O O Hf Hf O O Hf O O O O Hf Hf O O Sn O Sn O O O O O O Sn O O Sn Sn Sn O Sr O Sr O O O", "tags": "1001110011011110011100101001010001101000000101000011000101100111111101012112212121111221111122222121122112221122212211111111222211122122121122221111111111111111111111", "positions_angstrom": [[10.115, 5.366, 10.913], [4.109, 6.675, 7.352], [1.584, 4.051, 7.876], [9.105, 9.829, 12.149], [7.491, 5.801, 10.937], [0.905, 4.451, 10.866], [2.352, 7.379, 5.599], [8.678, 5.124, 7.493], [4.907, 0.104, 10.134], [8.779, 3.26, 9.57], [1.629, 8.667, 6.32], [8.853, 5.853, 11.859], [3.598, 0.401, 12.393], [1.64, 8.832, 9.531], [9.517, 8.635, 14.468], [1.655, 8.47, 7.946], [7.398, 9.168, 8.409], [3.79, 7.529, 11.514], [9.379, 9.792, 10.569], [4.768, 8.746, 12.005], [3.836, 0.393, 6.177], [2.869, 3.189, 7.408], [3.246, 6.934, 12.936], [0.127, 3.354, 7.711], [4.971, 10.339, 11.742], [7.943, 5.652, 6.129], [7.91, 9.407, 5.309], [0.116, 8.86, 10.072], [6.96, 10.434, 7.488], [3.193, 2.136, 9.975], [5.672, 6.67, 7.772], [6.789, 10.482, 5.868], [5.194, 10.15, 5.627], [2.279, 10.315, 9.65], [4.826, 6.589, 10.722], [5.534, 3.272, 6.534], [8.652, 8.547, 13.102], [0.074, 8.82, 5.832], [6.182, 8.06, 8.468], [6.534, 6.389, 6.441], [7.602, 4.289, 5.256], [2.514, 9.981, 5.926], [3.943, 3.288, 6.178], [2.571, 7.881, 10.484], [9.007, 8.393, 6.034], [5.261, 3.769, 12.838], [3.984, 0.674, 7.783], [2.973, 6.073, 6.346], [8.116, 2.613, 7.159], [3.692, 1.853, 5.424], [0.398, 2.855, 11.028], [1.681, 4.495, 9.46], [9.042, 3.619, 8.007], [3.614, 4.779, 5.524], [7.008, 1.477, 5.223], [5.472, 4.234, 11.296], [8.846, 6.849, 5.482], [1.97, 4.444, 12.108], [8.445, 2.083, 11.928], [8.65, 8.45, 7.633], [5.913, 5.393, 8.74], [3.611, 0.692, 9.341], [9.764, 0.791, 10.048], [9.395, 2.224, 10.662], [7.337, 1.621, 13.036], [5.981, 5.505, 10.41], [4.778, 4.872, 13.995], [6.561, 3.014, 13.36], [7.038, 2.917, 5.993], [7.936, 9.462, 9.88], [1.665, 5.462, 7.098], [2.62, 3.486, 14.992], [0.505, 6.08, 23.77], [1.69, 8.238, 15.882], [10.242, 4.324, 19.186], [8.146, 7.821, 21.762], [5.425, 0.826, 21.957], [8.807, 4.96, 13.202], [8.19, 2.569, 23.716], [1.545, 5.59, 19.037], [0.5, 2.58, 23.775], [3.398, 1.284, 14.369], [0.558, 7.728, 19.621], [8.956, 8.705, 16.299], [1.477, 6.484, 16.883], [0.498, 9.582, 23.777], [6.898, 4.32, 23.343], [4.514, 7.775, 19.002], [4.988, 0.989, 18.269], [9.642, 0.009, 16.648], [4.127, 5.983, 19.98], [1.468, 2.82, 19.787], [8.146, 4.318, 21.758], [8.19, 9.566, 23.722], [5.425, 4.326, 21.953], [1.648, 7.831, 23.348], [0.175, 0.828, 21.959], [0.249, 1.124, 19.491], [2.896, 7.837, 21.761], [4.3, 2.692, 20.144], [7.892, 1.072, 14.434], [8.146, 0.817, 21.763], [5.425, 7.829, 21.955], [9.911, 6.148, 20.146], [1.297, 2.798, 16.507], [0.173, 7.83, 21.961], [4.31, 2.576, 22.242], [6.896, 7.821, 23.346], [2.941, 3.56, 17.637], [2.172, 0.965, 16.077], [1.646, 0.83, 23.351], [8.195, 6.065, 23.716], [9.561, 2.575, 22.245], [3.29, 5.862, 15.953], [5.749, 2.574, 23.77], [2.941, 9.582, 23.721], [4.396, 10.181, 15.03], [9.436, 2.522, 20.137], [3.006, 4.283, 19.6], [7.28, 5.52, 17.452], [5.755, 0.288, 16.556], [7.036, 9.242, 16.318], [10.298, 2.912, 15.158], [3.671, 0.817, 19.628], [2.896, 4.328, 21.757], [2.946, 6.081, 23.712], [2.944, 2.584, 23.719], [9.563, 6.074, 22.244], [6.183, 7.05, 18.243], [8.444, 6.472, 16.065], [10.312, 7.642, 17.778], [9.559, 9.577, 22.248], [6.895, 0.821, 23.348], [4.377, 9.496, 20.122], [5.752, 6.074, 23.767], [4.313, 6.077, 22.239], [5.653, 4.395, 17.494], [0.175, 4.325, 21.959], [0.275, 4.701, 17.136], [10.32, 9.613, 20.002], [1.651, 4.328, 23.346], [4.309, 9.578, 22.246], [5.748, 9.574, 23.774], [2.896, 0.835, 21.764], [2.497, 9.633, 16.941], [1.594, 1.522, 13.398], [9.455, 4.886, 15.088], [7.127, 8.3, 13.381], [2.013, 0.272, 18.641], [9.269, 7.356, 12.165], [4.01, 2.752, 12.852], [10.332, 2.194, 17.808], [7.279, 1.432, 17.297], [2.385, 2.081, 11.753], [8.049, 3.861, 16.072], [0.819, 5.789, 14.874], [4.329, 3.979, 16.136], [2.584, 5.312, 13.928], [8.786, 1.812, 16.097], [4.878, 2.118, 15.606], [6.864, 2.591, 19.382], [8.3, 4.551, 18.771], [5.259, 7.939, 14.586], [6.276, 0.553, 12.376], [4.393, 9.089, 17.355], [2.38, 7.891, 18.483]]}, "structure_after_r2SCAN": {"cell_angstrom": [10.5, 10.5, 29.0], "elements": "O O Si O O Si O O O O Si Si O Si O O Si Si Si O Si O O O Si Si O O O O Si Si O O O O Si O O O O O Si O Si Si O Si O O O O Si O O O O O O O O Si O Si Si Si O O Si O O O O O Hf O O O O O O Hf Hf Hf Hf O Hf Hf O O O O O O O Hf O Hf O O O O O O Hf O Hf Hf O O Hf O Hf O O O O O Hf Hf Hf O O Hf O O O Hf O O O Hf Hf O O Hf O O O O Hf Hf O O Sn O Sn O O O O O O Sn O O Sn Sn Sn O Sr O Sr O O O", "tags": "1001110011011110011100101001010001101000000101000011000101100111111101012112212121111221111122222121122112221122212211111111222211122122121122221111111111111111111111", "positions_angstrom": [[10.085, 5.514, 10.856], [4.109, 6.675, 7.352], [1.584, 4.051, 7.876], [9.12, 9.937, 12.122], [7.478, 6.046, 10.861], [0.842, 4.557, 10.812], [2.352, 7.379, 5.599], [8.678, 5.124, 7.493], [4.928, 0.168, 10.059], [8.733, 3.323, 9.57], [1.629, 8.667, 6.32], [8.823, 6.022, 11.802], [3.565, 0.418, 12.23], [1.629, 8.891, 9.51], [9.478, 8.937, 14.514], [1.655, 8.47, 7.946], [7.398, 9.168, 8.409], [3.794, 7.593, 11.447], [9.377, 9.87, 10.542], [4.822, 8.776, 11.884], [3.836, 0.393, 6.177], [2.869, 3.189, 7.408], [3.243, 7.056, 12.877], [0.127, 3.354, 7.711], [4.977, 10.368, 11.655], [7.943, 5.652, 6.129], [7.91, 9.407, 5.309], [0.105, 8.931, 10.051], [6.96, 10.434, 7.488], [3.167, 2.202, 9.896], [5.672, 6.67, 7.772], [6.789, 10.482, 5.868], [5.194, 10.15, 5.627], [2.256, 10.376, 9.623], [4.766, 6.575, 10.684], [5.534, 3.272, 6.534], [8.671, 8.695, 13.12], [0.074, 8.82, 5.832], [6.182, 8.06, 8.468], [6.534, 6.389, 6.441], [7.602, 4.289, 5.256], [2.514, 9.981, 5.926], [3.943, 3.288, 6.178], [2.563, 7.941, 10.443], [9.007, 8.393, 6.034], [5.262, 3.801, 12.76], [3.984, 0.674, 7.783], [2.973, 6.073, 6.346], [8.116, 2.613, 7.159], [3.692, 1.853, 5.424], [0.335, 2.965, 11.004], [1.656, 4.538, 9.435], [9.042, 3.619, 8.007], [3.614, 4.779, 5.524], [7.008, 1.477, 5.223], [5.601, 4.27, 11.251], [8.846, 6.849, 5.482], [1.955, 4.533, 12.002], [8.428, 2.117, 11.925], [8.65, 8.45, 7.633], [5.913, 5.393, 8.74], [3.597, 0.74, 9.322], [9.742, 0.871, 10.008], [9.357, 2.288, 10.654], [7.301, 1.641, 12.996], [5.996, 5.576, 10.384], [4.748, 4.912, 13.879], [6.521, 3.017, 13.334], [7.038, 2.917, 5.993], [7.937, 9.498, 9.872], [1.665, 5.462, 7.098], [2.499, 3.592, 14.701], [0.289, 6.018, 23.407], [1.577, 8.256, 15.61], [10.107, 4.222, 18.832], [7.929, 7.759, 21.398], [5.209, 0.763, 21.593], [8.662, 5.055, 13.075], [7.974, 2.507, 23.353], [1.37, 5.566, 18.688], [0.284, 2.518, 23.412], [3.413, 1.238, 14.16], [0.43, 7.643, 19.404], [8.819, 8.734, 16.299], [1.335, 6.522, 16.644], [0.282, 9.52, 23.414], [6.681, 4.258, 22.98], [4.373, 7.751, 18.783], [4.594, 0.907, 17.912], [9.439, 0.086, 17.126], [3.937, 5.939, 19.661], [1.272, 2.822, 19.341], [7.929, 4.256, 21.395], [7.974, 9.504, 23.359], [5.208, 4.263, 21.59], [1.431, 7.769, 22.984], [-0.041, 0.766, 21.596], [-0.244, 0.856, 18.828], [2.679, 7.774, 21.398], [4.088, 2.654, 19.79], [7.809, 1.075, 14.42], [7.929, 0.755, 21.4], [5.208, 7.766, 21.592], [9.748, 6.085, 19.805], [1.205, 2.713, 16.031], [-0.043, 7.768, 21.598], [4.093, 2.514, 21.879], [6.68, 7.759, 22.983], [2.745, 3.511, 17.266], [2.086, 0.892, 15.777], [1.429, 0.768, 22.988], [7.978, 6.003, 23.353], [9.344, 2.513, 21.882], [3.2, 5.91, 15.762], [5.532, 2.512, 23.407], [2.725, 9.52, 23.358], [4.459, 10.188, 14.775], [9.243, 2.392, 19.728], [2.794, 4.215, 19.245], [7.126, 5.551, 17.254], [5.66, 0.35, 16.368], [6.944, 9.316, 16.285], [10.09, 2.999, 14.844], [3.298, 0.839, 19.319], [2.68, 4.266, 21.394], [2.73, 6.018, 23.348], [2.727, 2.521, 23.356], [9.346, 6.012, 21.881], [6.079, 7.077, 18.055], [8.263, 6.636, 15.89], [10.214, 7.68, 17.543], [9.342, 9.515, 21.885], [6.678, 0.758, 22.985], [4.085, 9.522, 19.774], [5.536, 6.012, 23.404], [4.097, 6.015, 21.876], [5.476, 4.449, 17.301], [-0.042, 4.263, 21.596], [-0.003, 4.894, 16.78], [10.028, 9.482, 19.704], [1.434, 4.266, 22.982], [4.092, 9.516, 21.883], [5.531, 9.511, 23.411], [2.68, 0.772, 21.401], [2.416, 9.563, 16.726], [1.55, 1.551, 13.258], [9.36, 5.031, 14.935], [7.149, 8.41, 13.362], [1.688, 0.2, 18.306], [9.332, 7.462, 12.26], [4.013, 2.781, 12.685], [10.156, 2.435, 17.369], [7.078, 1.594, 17.166], [2.34, 2.206, 11.651], [7.842, 4.031, 15.806], [0.715, 5.917, 14.593], [4.203, 4.03, 15.902], [2.506, 5.458, 13.779], [8.564, 2.093, 15.993], [4.769, 2.173, 15.392], [6.685, 2.691, 19.311], [8.136, 4.503, 18.5], [5.306, 7.897, 14.601], [6.265, 0.584, 12.308], [4.294, 8.94, 17.025], [2.259, 7.858, 18.223]]}, "run_times": ["melt and quench of 2 cells with the learned potential PET-MAD, 64 runs (166 atoms): 2,169 to 5,450 s each on 4 vCPUs (AMD EPYC, Intel Xeon).", "r²SCAN relaxation, 127 runs (166 atoms): 110 to 1,096 s each on 16 vCPUs (AMD EPYC, Intel Xeon).", "HSE06 single point, 4 runs (166 atoms): 696 to 1,161 s each on 16 vCPUs (Intel Xeon)."]}